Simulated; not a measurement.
{"material": "amorphous SiO₂/largely crystalline HfO₂ with an oxide layer of 75% Ti and 25% Sr", "family": "dipole layers between amorphous silica and largely crystalline hafnia", "design": {"dopant": "Ti", "codopant": "Sr", "share": 25}, "added_cations_1e14_per_cm2": {"Sr": 1.81, "Ti": 5.44}, "method": "Learned potentials made this structure. NEP89 quenched the two films, and PET-MAD relaxed them, and then, with every mass set to 25 u, melted the middle of the stack at 5000 K, held it at 3200 K for 4.5 ps, cooled it to 1400 K in 9 ps and then to 100 K, and relaxed it. r²SCAN at 500 eV (PAW, Γ point, dipole correction) then relaxed it for up to 12 steps, towards 0.12 eV/Å. Atoms tagged 0 stayed where the potentials put them, and those tagged 2 moved as one body. The undoped stacks' and crystalline oxides' values were calculated beforehand in the DFT code, with the same PAW files. A threshold shift is the vacuum step of a blank, which is the same stack with a layer of HfO₂, less this stack's.", "check_against_measurements": "This method missed its check: for six elements, differences between mean shifts were 0.32 V off, where 0.25 was allowed and predicting no change gives 0.44. That supports a large change's direction, and not its size. The other quantities are unchecked. Measured with Sr alone, in other stacks: the most negative of five caps of unknown dose (Kirsch et al., Applied Physics Letters, 2008), whose shifts were 0.25 to 0.6 V in size (Sivasubramani et al., VLSI Symposium 2007). Measured with Ti alone, in other stacks: about +0.25 V for 1 nm of its oxide (Maeng et al., Applied Physics Letters 96, 082905, 2010).", "limits": "There is no silicon channel, gate metal or fixed charge, and the layer was put at the interface by hand. The potentials have no explicit long-range electrostatics. PET-MAD's energies favour large dipoles more than r²SCAN's do, so it probably exaggerates differences between layers. The slab's free faces can set its gap. The melt's height is fixed by an assumed volume for each oxide, which the added thickness mostly repeats.", "note": "This is one small glass. Its step scatters from glass to glass by 0.6 to 1.2 V, depending on the layer, so only the mean of many is a prediction. A state's shares are as the DFT code divides it among the atoms, and another division would give other shares.", "zero_of_the_shifts": "The blank only adds HfO₂ to HfO₂, which should shift nothing, yet its vacuum step lies 0.26 ± 0.05 V from that of the stack with no layer, for an unknown cause. So the zero of these shifts is unsure by about that much, and those from the blank were mostly more negative than the measured ones.", "threshold_shift_of_all_cells_V": {"mean": -0.443, "standard_error": 0.079, "cells": 128, "mean_from_the_stack_with_no_layer": -0.178}, "r2SCAN": {"vacuum_step_hafnia_less_silica_eV": -1.166, "slab_gap_eV": 2.707, "highest_filled_state_shares": {"O": 0.95, "Si": 0.04, "Hf": 0.0, "Ti": 0.0, "Sr": 0.01}, "lowest_empty_state_shares": {"O": 0.21, "Si": 0.01, "Hf": 0.01, "Ti": 0.77, "Sr": 0.0}, "threshold_shift_V": -0.729, "largest_force_left_eV_per_angstrom": 0.12, "dopants": {"Sr": {"effective_coordination_number": 5.07, "oxygen_bond_angstrom": 2.505, "share_of_its_oxygens_on_Si": 0.55, "share_of_its_oxygens_on_Hf": 0.36}, "Ti": {"effective_coordination_number": 4.52, "oxygen_bond_angstrom": 1.889, "share_of_its_oxygens_on_Si": 0.35, "share_of_its_oxygens_on_Hf": 0.61}}, "Si_O_Si_bridges": 42, "oxygens_on_one_Si": 13, "O_O_bonds": 0}, "structure_from_the_learned_potentials": {"cell_angstrom": [10.5, 10.5, 29.0], "elements": "O O O O Si Si O Si Si Si Si O O Si O O O O Si O O O Si O O O Si Si O Si Si Si Si O O O O Si O O O Si O Si O O O O Si O O O O O O Si Si O Si O O O O O Si O O O O Si O O Hf O O O O O O O O O O O O O O Hf O Hf O Hf O O Hf O O O O O Hf Hf O Hf O O O O O Hf O Hf Hf Hf O Hf O Hf O Hf O O O O O O Hf Hf Hf O Hf O O O Hf Hf Hf O O O O Hf Hf O O O O O O Ti O Ti O Ti O Sr O Ti Ti Ti O O O O Sr O", "tags": "1110011010111111010010010010010001010111011110111000001101001110101001011121111211222112221122121211212122222221122212121212111222121121211211121111111111111111111111", "positions_angstrom": [[2.092, 3.498, 10.886], [2.392, 1.245, 14.235], [6.148, 7.469, 15.331], [1.158, 9.436, 7.327], [10.282, 9.322, 8.133], [7.453, 6.827, 11.86], [0.976, 8.063, 17.564], [3.871, 9.848, 6.641], [2.33, 2.544, 15.191], [7.702, 5.45, 6.592], [3.942, 0.156, 9.574], [4.185, 7.052, 10.932], [0.9, 5.843, 10.92], [7.493, 9.828, 14.153], [6.271, 10.204, 13.116], [9.478, 4.442, 12.136], [6.388, 6.367, 6.393], [0.321, 9.377, 19.747], [8.786, 3.986, 8.985], [4.925, 8.612, 6.471], [10.327, 4.23, 9.335], [4.45, 1.598, 8.962], [5.206, 7.167, 7.154], [8.759, 0.278, 13.637], [5.641, 7.363, 8.719], [8.546, 9.056, 5.553], [3.134, 7.585, 12.069], [4.771, 2.083, 7.449], [7.656, 3.997, 5.858], [1.303, 4.534, 9.994], [1.164, 9.407, 5.715], [3.706, 4.853, 8.049], [9.131, 0.048, 5.956], [4.753, 4.972, 9.326], [3.899, 6.18, 7.114], [7.943, 3.489, 10.277], [9.299, 10.493, 7.586], [8.506, 3.234, 11.78], [5.227, 10.193, 10.542], [3.494, 8.838, 13.043], [9.624, 7.906, 7.672], [9.259, 0.398, 12.074], [3.595, 2.653, 16.255], [6.481, 9.801, 11.531], [8.638, 8.567, 17.788], [0.422, 7.996, 5.307], [0.27, 10.221, 12.027], [6.581, 5.868, 10.852], [5.317, 6.375, 9.966], [3.931, 3.467, 7.217], [6.352, 2.299, 7.317], [4.395, 0.877, 6.406], [0.125, 0.099, 5.249], [2.744, 9.601, 5.456], [8.034, 8.341, 13.94], [1.262, 9.645, 10.833], [9.46, 7.758, 6.037], [0.348, 6.029, 13.494], [7.792, 2.586, 6.663], [8.871, 6.288, 5.816], [9.052, 6.923, 11.557], [7.988, 10.384, 11.16], [7.286, 6.111, 13.311], [8.246, 1.367, 5.674], [7.57, 6.903, 14.772], [8.867, 2.793, 7.874], [2.959, 6.248, 13.009], [2.251, 5.004, 8.748], [7.91, 5.144, 8.198], [10.214, 5.853, 12.001], [3.472, 9.816, 8.229], [0.158, 9.461, 9.672], [7.186, 2.562, 18.129], [8.569, 0.867, 17.927], [1.437, 9.568, 23.748], [3.348, 7.708, 18.132], [7.347, 3.075, 12.898], [8.643, 2.599, 19.924], [3.672, 5.987, 15.957], [6.679, 6.07, 23.751], [3.07, 9.442, 20.116], [7.511, 5.358, 15.617], [1.751, 7.818, 21.931], [9.494, 9.573, 23.698], [9.491, 6.077, 23.705], [3.303, 0.694, 18.191], [0.916, 3.952, 18.866], [5.532, 0.82, 23.319], [4.282, 4.327, 21.738], [8.124, 6.073, 22.229], [5.628, 9.647, 20.099], [4.745, 7.941, 19.686], [4.281, 0.82, 21.733], [7.007, 4.322, 21.935], [4.534, 7.836, 16.36], [7.006, 0.821, 21.935], [2.977, 5.951, 20.066], [4.237, 6.08, 23.696], [8.399, 6.11, 20.101], [3.269, 4.432, 17.997], [5.535, 4.322, 23.322], [4.749, 0.866, 19.642], [7.005, 7.822, 21.937], [4.622, 4.435, 19.616], [1.754, 0.82, 21.931], [9.534, 0.822, 21.745], [9.493, 2.571, 23.7], [6.68, 9.572, 23.751], [1.752, 4.324, 21.925], [2.869, 9.569, 22.215], [4.238, 9.573, 23.688], [2.213, 2.521, 18.154], [2.346, 9.724, 14.437], [0.289, 0.82, 23.326], [9.533, 4.324, 21.746], [5.531, 7.821, 23.323], [0.784, 5.669, 16.295], [0.29, 4.321, 23.326], [0.232, 6.33, 19.302], [0.287, 7.819, 23.329], [0.831, 1.022, 18.606], [1.436, 6.066, 23.749], [8.326, 9.623, 20.129], [1.436, 2.574, 23.742], [5.833, 2.695, 19.735], [9.328, 3.766, 14.962], [9.614, 0.638, 19.642], [2.872, 6.072, 22.218], [8.121, 9.572, 22.227], [4.239, 2.572, 23.687], [9.644, 4.521, 19.612], [6.68, 2.571, 23.746], [3.216, 2.586, 20.012], [7.304, 10.132, 15.732], [8.124, 2.571, 22.225], [1.933, 9.679, 18.552], [2.871, 2.573, 22.213], [5.586, 6.135, 19.659], [1.723, 7.714, 14.889], [9.534, 7.818, 21.745], [0.439, 9.745, 15.445], [1.935, 6.034, 18.306], [9.376, 7.886, 19.567], [4.281, 7.82, 21.735], [2.561, 0.096, 10.478], [2.335, 3.947, 14.343], [3.572, 9.489, 15.877], [5.81, 8.517, 17.791], [5.338, 4.044, 14.648], [1.834, 5.816, 14.502], [7.266, 2.522, 16.003], [4.532, 4.304, 16.292], [1.827, 8.209, 11.301], [7.188, 3.718, 14.679], [9.487, 1.941, 11.749], [9.581, 1.375, 15.745], [6.682, 8.207, 11.502], [7.233, 9.763, 17.552], [9.389, 5.019, 16.153], [0.203, 8.012, 15.941], [5.747, 4.096, 17.625], [6.126, 0.806, 18.067], [1.155, 2.46, 16.296], [9.131, 6.962, 15.581], [3.867, 3.983, 12.274], [8.803, 4.185, 17.766]]}, "structure_after_r2SCAN": {"cell_angstrom": [10.5, 10.5, 29.0], "elements": "O O O O Si Si O Si Si Si Si O O Si O O O O Si O O O Si O O O Si Si O Si Si Si Si O O O O Si O O O Si O Si O O O O Si O O O O O O Si Si O Si O O O O O Si O O O O Si O O Hf O O O O O O O O O O O O O O Hf O Hf O Hf O O Hf O O O O O Hf Hf O Hf O O O O O Hf O Hf Hf Hf O Hf O Hf O Hf O O O O O O Hf Hf Hf O Hf O O O Hf Hf Hf O O O O Hf Hf O O O O O O Ti O Ti O Ti O Sr O Ti Ti Ti O O O O Sr O", "tags": "1110011010111111010010010010010001010111011110111000001101001110101001011121111211222112221122121211212122222221122212121212111222121121211211121111111111111111111111", "positions_angstrom": [[2.059, 3.578, 10.929], [2.358, 1.558, 14.119], [6.044, 7.769, 15.241], [1.158, 9.436, 7.327], [10.282, 9.322, 8.133], [7.44, 6.956, 11.817], [0.792, 8.455, 17.415], [3.871, 9.848, 6.641], [2.246, 2.824, 15.105], [7.702, 5.45, 6.592], [3.917, 0.175, 9.557], [4.154, 7.154, 10.885], [0.871, 5.931, 10.846], [7.4, 10.098, 14.092], [6.209, 10.417, 13.013], [9.456, 4.606, 12.109], [6.388, 6.367, 6.393], [0.097, 9.765, 19.574], [8.786, 3.986, 8.985], [4.925, 8.612, 6.471], [10.322, 4.229, 9.338], [4.45, 1.598, 8.962], [5.206, 7.167, 7.154], [8.695, 0.508, 13.59], [5.641, 7.363, 8.719], [8.546, 9.056, 5.553], [3.127, 7.753, 12.014], [4.771, 2.083, 7.449], [7.656, 3.997, 5.858], [1.284, 4.58, 9.994], [1.164, 9.407, 5.715], [3.706, 4.853, 8.049], [9.131, 0.048, 5.956], [4.735, 5.001, 9.343], [3.899, 6.18, 7.114], [7.911, 3.555, 10.275], [9.299, 10.493, 7.586], [8.493, 3.383, 11.781], [5.207, 10.236, 10.496], [3.481, 9.058, 12.914], [9.624, 7.906, 7.672], [9.241, 0.551, 12.042], [3.488, 2.98, 16.184], [6.478, 9.918, 11.471], [8.363, 8.928, 17.702], [0.422, 7.996, 5.307], [0.254, 10.356, 12.008], [6.54, 5.949, 10.887], [5.287, 6.414, 9.972], [3.931, 3.467, 7.217], [6.352, 2.299, 7.317], [4.395, 0.877, 6.406], [0.125, 0.099, 5.249], [2.744, 9.601, 5.456], [7.968, 8.618, 13.918], [1.221, 9.736, 10.81], [9.46, 7.758, 6.037], [0.308, 6.311, 13.414], [7.792, 2.586, 6.663], [8.871, 6.288, 5.816], [9.023, 7.058, 11.463], [7.995, 10.498, 11.119], [7.304, 6.334, 13.313], [8.246, 1.367, 5.674], [7.497, 7.2, 14.751], [8.867, 2.793, 7.874], [2.948, 6.452, 12.978], [2.251, 5.004, 8.748], [7.91, 5.144, 8.198], [10.197, 6.012, 11.937], [3.472, 9.816, 8.229], [0.114, 9.518, 9.671], [7.014, 2.947, 18.05], [8.382, 1.238, 17.824], [1.229, 9.983, 23.621], [3.164, 8.066, 17.948], [7.331, 3.268, 12.895], [8.437, 2.996, 19.818], [3.551, 6.316, 15.789], [6.472, 6.484, 23.624], [2.843, 9.822, 19.978], [7.417, 5.688, 15.625], [1.544, 8.232, 21.805], [9.287, 9.988, 23.572], [9.284, 6.492, 23.579], [3.108, 1.074, 18.064], [0.748, 4.365, 18.748], [5.324, 1.235, 23.193], [4.074, 4.742, 21.611], [7.916, 6.488, 22.102], [5.412, 10.038, 19.962], [4.516, 8.333, 19.548], [4.074, 1.235, 21.606], [6.8, 4.737, 21.808], [4.394, 8.179, 16.212], [6.799, 1.236, 21.808], [2.788, 6.383, 19.942], [4.03, 6.495, 23.57], [8.201, 6.499, 19.978], [3.104, 4.829, 17.869], [5.328, 4.736, 23.196], [4.553, 1.26, 19.516], [6.798, 8.237, 21.811], [4.441, 4.84, 19.498], [1.547, 1.235, 21.804], [9.326, 1.236, 21.618], [9.286, 2.986, 23.573], [6.473, 9.987, 23.624], [1.545, 4.739, 21.799], [2.662, 9.984, 22.088], [4.031, 9.987, 23.561], [2.035, 2.916, 18.052], [2.303, 10.034, 14.249], [0.082, 1.234, 23.199], [9.325, 4.739, 21.619], [5.324, 8.236, 23.197], [0.719, 5.999, 16.198], [0.082, 4.735, 23.2], [0.017, 6.732, 19.138], [0.079, 8.233, 23.203], [0.647, 1.438, 18.531], [1.228, 6.481, 23.622], [8.126, 10.03, 20.015], [1.229, 2.988, 23.616], [5.637, 3.097, 19.633], [9.226, 4.106, 14.897], [9.419, 1.033, 19.533], [2.665, 6.486, 22.091], [7.914, 9.986, 22.1], [4.031, 2.987, 23.56], [9.471, 4.927, 19.508], [6.473, 2.986, 23.62], [3.022, 2.99, 19.89], [7.13, 10.492, 15.63], [7.916, 2.986, 22.099], [1.72, 10.082, 18.419], [2.663, 2.988, 22.086], [5.388, 6.544, 19.544], [1.699, 8.04, 14.777], [9.327, 8.233, 21.618], [0.401, 10.098, 15.272], [1.748, 6.416, 18.184], [9.148, 8.271, 19.449], [4.074, 8.235, 21.608], [2.526, 0.167, 10.439], [2.26, 4.24, 14.286], [3.541, 9.862, 15.674], [5.592, 8.902, 17.664], [5.248, 4.379, 14.56], [1.796, 6.096, 14.452], [7.141, 2.882, 15.93], [4.393, 4.647, 16.183], [1.776, 8.297, 11.268], [7.108, 4.066, 14.613], [9.483, 2.095, 11.732], [9.436, 1.7, 15.661], [6.663, 8.326, 11.472], [7.012, 10.144, 17.459], [9.3, 5.35, 16.098], [0.15, 8.362, 15.749], [5.594, 4.494, 17.529], [5.933, 1.213, 17.959], [1.036, 2.744, 16.167], [9.063, 7.274, 15.536], [3.841, 4.147, 12.281], [8.659, 4.523, 17.679]]}, "run_times": ["melt and quench of 2 cells with the learned potential PET-MAD, 64 runs (166 atoms): 2,059 to 6,243 s each on 4 vCPUs (AMD EPYC, Intel Xeon).", "r²SCAN relaxation, 128 runs (166 atoms): 95 to 902 s each on 16 vCPUs (AMD EPYC, Intel Xeon).", "HSE06 single point, 4 runs (166 atoms): 474 to 616 s each on 16 vCPUs (AMD EPYC)."]}